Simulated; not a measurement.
{"formula": "BiVO4", "space_group": "I4_1/a", "property": "Raman spectrum", "method": {"name": "harmonic modes at Γ, from force constants, Born charges and Raman tensors by perturbation theory in r²SCAN, with Placzek's formula for a powder's areas at 532 nm and 300 K, off resonance", "program": "The DFT code, with our own scripts for the modes, their symmetries and their areas", "known_error": "In our tests on 40 insulators, half of 110 measured Raman lines were met within 1.4%, and nine in ten within 7%; the line of largest area was the one that is measured strongest in 8 of 10 crystals (whose spectra we took from memory), and no efficiency was set against a measured one."}, "notes": ["Strongest means of largest area. Widths aren't calculated, and a narrow line may stand taller.", "The vibrations are calculated without spin–orbit coupling, which can shift them with such heavy atoms.", "The remaining notes are on the crystal's structure and ground state.", "With spin–orbit coupling a gap in r²SCAN is usually too narrow, so it needn't be nearer the real one than the gap without."], "caution": "Some of these results are doubtful; see the notes after them.", "structure": {"origin_choice": 2, "cell": {"a": 5.121, "c": 11.621}, "sites": [["Bi", "4a", 0, 0.25, 0.125], ["V", "4b", 0, 0.25, 0.625], ["O", "16f", 0.1391, 0.0011, 0.7037]], "relaxed_in": "r²SCAN", "starting_structure": "a calculated one from the Materials Project"}, "values": {"lines_allowed_by_symmetry": 13, "strongest_line_cm-1": 825, "strongest_line_percent_of_area": 43, "strongest_line_efficiency_1e-9_per_cm_per_sr": 2600, "total_efficiency_1e-9_per_cm_per_sr": 6000, "lines": [{"frequency_cm-1": 55, "symmetry": "Eg", "area_percent_of_strongest": 12, "kinetic_energy_and_motion": "Bi 89%"}, {"frequency_cm-1": 61, "symmetry": "Bg", "area_percent_of_strongest": 12, "kinetic_energy_and_motion": "Bi 79%"}, {"frequency_cm-1": 129, "symmetry": "Bg", "area_percent_of_strongest": 12, "kinetic_energy_and_motion": "V 49%, O 31%, Bi 19%; shifts VO₄ groups"}, {"frequency_cm-1": 223, "symmetry": "Ag", "area_percent_of_strongest": 16, "kinetic_energy_and_motion": "O 100%; turns VO₄ groups"}, {"frequency_cm-1": 344, "symmetry": "Ag", "area_percent_of_strongest": 30, "kinetic_energy_and_motion": "O 100%; bends VO₄ groups"}, {"frequency_cm-1": 352, "symmetry": "Bg", "area_percent_of_strongest": 19, "kinetic_energy_and_motion": "O 99%; bends VO₄ groups"}, {"frequency_cm-1": 742, "symmetry": "Bg", "area_percent_of_strongest": 10, "kinetic_energy_and_motion": "O 59%, V 40%; stretches V–O antisymmetrically"}, {"frequency_cm-1": 825, "symmetry": "Ag", "area_percent_of_strongest": 100, "kinetic_energy_and_motion": "O 100%; stretches V–O symmetrically"}], "other_lines_cm-1": [138, 265, 386, 393, 707], "optical_modes_by_where_symmetry_allows_them": {"Raman": "3Ag + 5Bg + 5Eg", "infrared": "4Au + 4Eu", "neither Raman nor infrared": "3Bu"}, "mean_electronic_permittivity": 6.46}, "measured": ["The measured highest Raman-active phonon that isn't an LO mode is 831 cm⁻¹, at room temperature, by Raman scattering, on single crystals and a powder, for the crystal whose published structure has space group C2/c (Pellicer-Porres et al., Physical Review B, 2018).", "A measured frequency includes anharmonicity, which a harmonic one leaves out, and a mode that the measurement doesn't see can lie higher."], "ground_state": {"method": "r²SCAN", "program": "dft", "energy_above_hull_meV_per_atom": 0, "magnetic_order": "none"}, "notes_on_the_results": {"notes": ["Of the 13 lines, 8 are described in full. What is described has about 91% of the area, and takes in the 8 strongest.", "With a least direct gap of only 2.49 eV in r²SCAN, the Raman strengths are rough, and in our test a gap of 1.2 eV gave ZnO the wrong strongest line. They grow fast as a gap narrows, so any error in the gap shows in them, and a laser of 2.33 eV that is near the real gap, or above it, gives other strengths, by resonance.", "A separate calculation of its harmonic spectrum, by frozen waves, found no imaginary mode at its own wavevectors.", "The remaining notes are on the crystal's structure and ground state.", "The crystal's relaxation began in space group C2/c with 12 atoms in the primitive cell, and ended within 0.03 Å of the higher symmetry of space group I4_1/a.", "Without spin–orbit coupling, a wide gap in r²SCAN of an oxide of Bi is typically within about 10% of the measured edge of absorption."]}, "run_times": {"this_property": ["r²SCAN DFPT Γ-point phonons, permittivity and Born charges with their ground state (12 atoms, 128 k-points, 128-point k-mesh for the field's response in a reduced basis): 6.0 min on 16 vCPUs (AMD EPYC).", "r²SCAN DFPT Raman tensors and χ⁽²⁾ with their ground state (12 atoms, 5×5×5 k-mesh, 640-point k-mesh for the field's response in a reduced basis): 41 min on 16 vCPUs (AMD EPYC).", "Together these used 13 vCPU-hours."]}}